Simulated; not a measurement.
{"formula": "Sc2PtAg", "space_group": "P4/mmm", "property": "plasma frequency and Fermi velocity", "method": {"name": "r²SCAN", "program": "The DFT code and BoltzTraP2 26.3.1", "known_error": "In our tests on 28 metals, its plasma frequencies missed the measured ones by 13% in the median and were mostly too high, most of all in the magnets Fe and FeSn, at 1.7 and 2.6 times the measured."}, "notes": ["BoltzTraP2 interpolated the bands from 1575 irreducible k-points. The sums over the Fermi surface are at 300 K, without spin–orbit coupling. The plasma frequency is Drude's, unscreened. All electrons are taken to have one mean free path λ, which isn't calculated. Correlations that make electrons heavier are left out."], "caution": "The crystal's structure or ground state is in some doubt; see the notes after the results.", "values": {"plasma_frequency_eV": 5.97, "rms_fermi_velocity_1e5_m_per_s": 6.2, "resistivity_times_mean_free_path_1e-16_ohm_m2": 8.84, "lowest_plasma_frequency_eV": 5.78, "highest_plasma_frequency_eV": 6.07, "resistivity_times_mean_free_path_along_best_axis_1e-16_ohm_m2": 8.75, "resistivity_times_mean_free_path_along_worst_axis_1e-16_ohm_m2": 9.03}, "structure": {"cell": {"a": 3.337, "c": 6.749}, "sites": [["Sc", "2g", 0, 0, 0.2351], ["Pt", "1c", 0.5, 0.5, 0], ["Ag", "1d", 0.5, 0.5, 0.5]], "relaxed_in": "r²SCAN", "starting_structure": "a calculated one from the Alexandria database"}, "ground_state": {"method": "r²SCAN", "program": "dft", "energy_above_hull_meV_per_atom": 28, "magnetic_order": "none"}, "notes_on_the_results": {"notes": ["The plasma frequency is 6.07 eV in the ab plane and 5.78 along c, with a root mean square of 5.97. On their own k-mesh, these sums have 0.67 states per eV and atom at the Fermi level.", "The resistivity times λ is 8.75 × 10⁻¹⁶ Ω m² in the ab plane and 9.03 along c, with a harmonic mean of 8.84.", "The remaining notes are on the crystal's structure and ground state.", "Another structure of this formula, one from the Materials Project in space group Fm-3m, lies 12 meV per atom below the crystal."]}, "run_times": {"this_property": ["r²SCAN single point with band energies, 6 runs (4 atoms, 576 k-points): from 11 s (bands at 105 k-points) to 16 s (bands at 320 k-points) on 4 vCPUs (AMD EPYC), summing to 84 s.", "r²SCAN single point with band energies (4 atoms, 576 k-points, bands at 1,575 k-points): 10 s on 16 vCPUs (AMD EPYC).", "BoltzTraP2, band interpolation and Boltzmann transport, 4 runs (4 atoms, 4 bands): from 10 s (252 irreducible k-points) to 24 s (1,575 irreducible k-points) on 4 vCPUs (AMD EPYC), summing to 56 s.", "Together these used 12 vCPU-minutes."]}}